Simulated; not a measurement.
{"formula": "Fe2MnSi", "space_group": "Fm-3m", "property": "relaxed structure and ground state", "method": {"name": "r²SCAN", "program": "dft", "in_general": "The crystal is relaxed with density functional theory in a plane-wave PAW code, using r²SCAN, a meta-GGA functional, with spin. DFT starts from a learned potential's guess (PET-MAD or PET-OMat) where that lies near the starting structure, and from the starting structure too where the guess goes far. A few collinear magnetic orders are tried wherever a moment survives, and the relaxation keeps the starting symmetry unless such an order lowers it. All this is at 0 K, for perfectly ordered crystals, without zero-point energy, spin–orbit coupling, a Hubbard U or long-range dispersion forces.", "caveats": ["In our tests r²SCAN made most magnetic metals' net moments too large, a few by over half. A weak moment can be several times too large, and even a large one may not be real.", "r²SCAN puts the magnetic metals Cr, Fe and Co too low in energy beside many of their compounds, so one that has been made can seem unstable, most of all where that element is among its competing phases. In our tests, the formation energies of CoSb, Co₂P, Zr₂Co, HfCo₂, FeGe, FeSi and Cr₃Si lay about 0.1 to 0.2 eV per atom above measured ones, but those of Pt's alloys with Cr or Fe (CrPt₃, FePt, FePt₃ and Fe₃Pt) lay about as far below."]}, "notes": ["r²SCAN puts the magnetic metals Cr, Fe and Co too low in energy beside many of their compounds, so one that has been made can seem unstable, most of all where that element is among its competing phases. In our tests, the formation energies of CoSb, Co₂P, Zr₂Co, HfCo₂, FeGe, FeSi and Cr₃Si lay about 0.1 to 0.2 eV per atom above measured ones, but those of Pt's alloys with Cr or Fe (CrPt₃, FePt, FePt₃ and Fe₃Pt) lay about as far below.", "In our tests r²SCAN made most magnetic metals' net moments too large, a few by over half. A weak moment can be several times too large, and even a large one may not be real."], "structure": {"cell": {"a": 5.57}, "sites": [["Fe", "8c", 0.25, 0.25, 0.25], ["Mn", "4a", 0, 0, 0], ["Si", "4b", 0.5, 0.5, 0.5]], "relaxed_in": "r²SCAN", "starting_structure": "a calculated one from the Materials Project", "before_relaxation": {"space_group": "Fm-3m", "cell": {"a": 5.547}, "sites": [["Fe", "8c", 0.25, 0.25, 0.25], ["Mn", "4a", 0, 0, 0], ["Si", "4b", 0.5, 0.5, 0.5]]}}, "values": {"volume_Å3_per_atom": 10.8, "density_g_per_cm3": 7.49, "formation_energy_eV_per_atom": -0.18, "cohesive_energy_eV_per_atom": 4.49, "band_gap_eV": 0.0, "magnetic_order": "antiferromagnetic", "net_spin_moment_μB_per_formula_unit": 0.0, "largest_atomic_spin_moment_μB": 2.76}, "notes_on_the_results": {"notes": ["Relaxed Fe₂MnSi: space group Fm-3m, 4 atoms in the primitive cell, 10.80 Å³ per atom, 7.49 g/cm³", "Neighbours: Fe has 4 Si at 2.41 Å, 4 Mn at 2.41 Å and 6 Fe at 2.78 Å. Mn has 8 Fe at 2.41 Å and 6 Si at 2.78 Å. Si has 8 Fe at 2.41 Å and 6 Mn at 2.78 Å. The shortest Mn–Mn distance is 3.94 Å and Si–Si 3.94 Å.", "Formation energy: −0.180 eV per atom, from ferromagnetic bcc Fe (space group Im-3m), antiferromagnetic δ-Mn (space group Im-3m, lower in r²SCAN than its usual form) and Si (space group Fd-3m).", "Cohesive energy: 4.49 eV per atom, from free atoms. The elements' own are Fe 4.67, Mn 3.23, Si 4.67. The calculated values leave out spin–orbit coupling.", "Magnetism: antiferromagnetic, with no net moment. Spins are opposed in 1/4 of the Fe–Mn pairs at 2.41 Å and in half of the Fe–Fe pairs at 2.78 Å. The moments within atomic spheres, whose radii are about 0.4 of each atom's shortest bond and so grow with it, are Fe ±0.89, Mn ±2.76 μB.", "This is the lowest state found from 13 collinear starts. On the structure relaxed from parallel spins, rougher runs with fewer k-points give the states these energies in meV per Fe or Mn atom, by the share of pairs that are opposed: this order (1/4 of Fe–Mn at 2.40 Å and half of Fe–Fe at 2.77 Å), −43; half of Fe–Mn at 2.40 Å and 2/3 of Fe–Fe at 2.77 Å (1.2 μB on Fe), −12.7; half of Fe–Mn at 2.40 Å and 1/3 of Fe–Fe at 2.77 Å (1.7 μB on Fe), −11.6; parallel (0.1 μB on Fe), 0. With each relaxed and with the full k-points, this state lies 50 meV per Fe or Mn atom below parallel spins. The list leaves out the state without moments, which lies at +545.", "This order strains the crystal by up to 0.4% and shifts atoms by up to 0.03 Å, which is averaged out in the structure above.", "Band gap (r²SCAN): none, so it is a metal. The density of states at the Fermi level, averaged over about 0.1 eV, is 0.58 per eV per atom."]}, "run_times": {"this_calculation": ["r²SCAN single point, 16 runs: from 3 s (4 atoms, 6×6×6 k-mesh, spin-polarised) to 19 s (8 atoms, 512 k-points, spin-polarised, light settings) on 4 vCPUs, summing to 93 s.", "r²SCAN relaxation, 6 runs (spin-polarised): from 7 s (4 atoms, 1,024 k-points, 4 steps) to 20 s (8 atoms, 392 k-points, 9 steps) on 4 vCPUs, summing to 87 s.", "r²SCAN single point, 3 runs (8 atoms, spin-polarised): from 81 s (2,916 k-points) to 5.0 min (972 k-points) on 4 vCPUs, summing to 7.9 min.", "r²SCAN single point (8 atoms, 2,916 k-points, spin-polarised): 28 s on one H100 GPU.", "r²SCAN single point with band energies (8 atoms, 2,916 k-points, bands at 266 k-points, spin-polarised): 36 s on 16 vCPUs (AMD EPYC).", "Together these used 53 vCPU-minutes and 28 s of an H100."]}}